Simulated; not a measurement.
{"material": "amorphous SiO₂/largely crystalline HfO₂ with an oxide layer of 50% Ge and 50% Tl", "family": "dipole layers between amorphous silica and largely crystalline hafnia", "design": {"dopant": "Tl", "codopant": "Ge", "share": 50}, "added_cations_1e14_per_cm2": {"Ge": 3.63, "Tl": 3.63}, "method": "Learned potentials made this structure. NEP89 quenched the two films, and PET-MAD relaxed them, and then, with every mass set to 25 u, melted the middle of the stack at 5000 K, held it at 3200 K for 4.5 ps, cooled it to 1400 K in 9 ps and then to 100 K, and relaxed it. r²SCAN at 500 eV (PAW, Γ point, dipole correction) then relaxed it for up to 12 steps, towards 0.12 eV/Å. Atoms tagged 0 stayed where the potentials put them, and those tagged 2 moved as one body. The undoped stacks' and crystalline oxides' values were calculated beforehand in the DFT code, with the same PAW files. A threshold shift is the vacuum step of a blank, which is the same stack with a layer of HfO₂, less this stack's.", "check_against_measurements": "This method missed its check: for six elements, differences between mean shifts were 0.32 V off, where 0.25 was allowed and predicting no change gives 0.44. That supports a large change's direction, and not its size. The other quantities are unchecked. No measured shift was compared for Ge. No measured shift was compared for Tl.", "limits": "There is no silicon channel, gate metal or fixed charge, and the layer was put at the interface by hand. The potentials have no explicit long-range electrostatics. PET-MAD's energies favour large dipoles more than r²SCAN's do, so it probably exaggerates differences between layers. The slab's free faces can set its gap. The melt's height is fixed by an assumed volume for each oxide, which the added thickness mostly repeats.", "note": "This is one small glass. Its step scatters from glass to glass by 0.6 to 1.2 V, depending on the layer, so only the mean of many is a prediction. A state's shares are as the DFT code divides it among the atoms, and another division would give other shares.", "zero_of_the_shifts": "The blank only adds HfO₂ to HfO₂, which should shift nothing, yet its vacuum step lies 0.26 ± 0.05 V from that of the stack with no layer, for an unknown cause. So the zero of these shifts is unsure by about that much, and those from the blank were mostly more negative than the measured ones.", "threshold_shift_of_all_cells_V": {"mean": -0.809, "standard_error": 0.084, "cells": 128, "mean_from_the_stack_with_no_layer": -0.544}, "r2SCAN": {"vacuum_step_hafnia_less_silica_eV": -0.304, "slab_gap_eV": 3.496, "highest_filled_state_shares": {"O": 0.94, "Si": 0.0, "Hf": 0.06, "Ge": 0.0, "Tl": 0.0}, "lowest_empty_state_shares": {"O": 0.37, "Si": 0.02, "Hf": 0.03, "Ge": 0.02, "Tl": 0.57}, "threshold_shift_V": -1.197, "largest_force_left_eV_per_angstrom": 0.091, "dopants": {"Ge": {"effective_coordination_number": 3.96, "oxygen_bond_angstrom": 1.749, "share_of_its_oxygens_on_Si": 0.56, "share_of_its_oxygens_on_Hf": 0.44}, "Tl": {"effective_coordination_number": 4.32, "oxygen_bond_angstrom": 2.732, "share_of_its_oxygens_on_Si": 0.47, "share_of_its_oxygens_on_Hf": 0.63}}, "Si_O_Si_bridges": 42, "oxygens_on_one_Si": 12, "O_O_bonds": 0}, "structure_from_the_learned_potentials": {"cell_angstrom": [10.5, 10.5, 29.0], "elements": "O Si O O O O Si O O O Si O O O Si O O Si O Si O Si O O O Si O Si Si O Si Si O O O O Si O O O O O Si O O O O O Si Si Si Si O O O O O O O O Si O O Si Si Si O O Si O Si O O Hf O Hf Hf Hf Hf O Hf O Hf Hf O O Hf O Hf O Hf O Hf O O Hf O O O Hf O Hf O O O O O O O O O O Hf O O O O O O O O O O O Hf Hf Hf O Hf O O Hf O O O O Hf O Hf O Hf O O O O O Ge O O Ge O O O Ge Tl Tl O O O Tl Ge Tl", "tags": "010100001001101001000101011101000010001111011110110101011011111010010011112211221221121212112222111112212221122121222111122212211112121112222121111111111111111111", "positions_angstrom": [[2.121, 7.28, 5.175], [6.832, 9.729, 9.407], [10.264, 1.556, 7.91], [2.608, 2.687, 12.263], [2.691, 8.242, 7.664], [8.355, 8.876, 6.729], [4.831, 10.38, 6.058], [0.05, 10.174, 5.949], [7.509, 0.68, 8.913], [6.27, 8.581, 8.297], [0.687, 0.964, 6.686], [3.427, 8.996, 11.115], [1.516, 2.669, 9.793], [10.127, 7.461, 5.546], [0.782, 7.319, 11.216], [0.096, 8.623, 7.961], [5.405, 4.219, 6.324], [4.839, 5.274, 10.108], [1.073, 3.748, 7.514], [0.381, 2.865, 8.669], [3.674, 9.359, 5.48], [8.22, 2.749, 12.478], [3.021, 3.514, 5.651], [10.083, 6.516, 11.945], [0.8, 4.905, 5.191], [6.153, 4.704, 12.803], [4.642, 4.748, 13.431], [2.74, 1.42, 13.262], [0.868, 6.426, 5.758], [6.05, 4.914, 11.177], [1.425, 3.586, 5.939], [3.498, 0.993, 8.281], [4.831, 1.484, 5.584], [4.603, 10.494, 7.651], [9.738, 0.57, 10.28], [6.742, 6.724, 6.567], [9.913, 8.779, 6.499], [4.023, 2.496, 7.883], [3.438, 0.8, 9.87], [3.675, 4.141, 10.264], [8.049, 9.005, 10.252], [6.816, 3.249, 13.143], [6.857, 8.356, 6.811], [4.23, 6.657, 10.667], [2.039, 7.196, 12.232], [9.372, 3.052, 9.396], [7.03, 5.788, 13.669], [1.055, 6.288, 7.377], [3.552, 7.559, 11.805], [7.046, 6.359, 15.233], [1.317, 7.613, 8.267], [9.381, 9.643, 10.936], [0.813, 2.128, 5.536], [0.23, 8.803, 10.932], [2.126, 0.716, 7.428], [3.945, 0.557, 12.489], [1.262, 0.644, 13.216], [6.137, 9.443, 5.815], [7.761, 1.977, 11.133], [1.391, 7.002, 9.744], [4.16, 10.408, 11.009], [9.077, 4.042, 12.092], [4.394, 7.512, 13.207], [5.452, 5.758, 6.938], [8.596, 1.625, 9.775], [3.242, 7.932, 6.146], [4.287, 6.706, 6.331], [5.69, 10.109, 10.527], [4.372, 2.923, 6.34], [5.309, 5.519, 8.544], [2.32, 3.534, 10.928], [9.07, 9.86, 12.521], [4.339, 0.046, 20.222], [8.397, 5.806, 18.301], [2.571, 3.417, 21.804], [4.322, 4.831, 22.29], [4.536, 5.211, 18.507], [8.76, 2.567, 20.008], [4.321, 10.078, 22.304], [6.076, 5.943, 22.01], [6.189, 7.73, 19.845], [9.57, 3.413, 21.808], [0.821, 4.828, 22.29], [2.255, 6.918, 19.956], [0.758, 10.373, 20.224], [2.571, 0.691, 22.008], [9.412, 8.76, 19.563], [4.32, 8.704, 23.775], [0.924, 5.469, 15.767], [7.818, 3.455, 23.763], [5.992, 0.427, 19.099], [4.569, 3.733, 17.11], [9.572, 2.162, 23.392], [2.571, 8.665, 21.82], [4.318, 3.459, 23.761], [0.822, 10.076, 22.304], [9.058, 1.845, 13.544], [8.124, 7.173, 20.003], [1.043, 5.151, 20.247], [1.248, 4.022, 18.637], [7.611, 7.883, 15.221], [7.823, 4.829, 22.294], [0.821, 6.263, 23.821], [7.346, 1.877, 18.826], [4.322, 1.02, 23.82], [6.069, 3.418, 21.806], [6.069, 8.666, 21.82], [7.792, 10.024, 20.18], [6.079, 9.074, 18.403], [0.822, 1.018, 23.822], [0.824, 3.457, 23.761], [0.523, 4.405, 14.116], [2.572, 7.41, 23.4], [2.614, 2.44, 18.856], [7.827, 6.262, 23.824], [9.571, 0.686, 22.013], [6.074, 0.691, 22.01], [8.212, 4.419, 19.849], [8.866, 7.672, 17.752], [9.789, 10.117, 15.064], [0.505, 7.67, 19.628], [9.573, 5.941, 22.006], [9.57, 8.662, 21.819], [4.322, 6.264, 23.819], [3.276, 2.221, 16.79], [7.82, 10.076, 22.306], [6.072, 2.166, 23.391], [1.284, 4.685, 11.36], [2.484, 0.526, 19.537], [4.297, 7.135, 19.805], [2.006, 0.484, 17.374], [2.572, 2.167, 23.39], [2.584, 8.962, 18.763], [2.57, 5.943, 22.005], [2.698, 6.094, 15.149], [2.565, 5.765, 18.262], [9.546, 8.305, 15.974], [7.822, 1.017, 23.825], [9.573, 7.409, 23.4], [0.822, 8.704, 23.775], [6.073, 7.412, 23.401], [10.025, 6.664, 15.07], [7.817, 8.703, 23.777], [6.335, 6.123, 18.519], [10.11, 9.766, 17.807], [7.71, 5.39, 16.35], [0.004, 4.911, 12.554], [5.418, 6.452, 15.607], [1.734, 3.611, 16.625], [10.061, 0.391, 13.56], [4.802, 0.982, 17.595], [10.352, 2.581, 18.987], [3.188, 1.717, 14.781], [1.324, 9.324, 17.574], [4.416, 9.02, 16.544], [10.004, 1.79, 16.57], [4.313, 4.528, 20.217], [10.281, 5.109, 17.578], [1.128, 8.103, 16.379], [6.58, 9.457, 13.555], [4.193, 6.163, 14.383], [6.737, 2.822, 16.241]]}, "structure_after_r2SCAN": {"cell_angstrom": [10.5, 10.5, 29.0], "elements": "O Si O O O O Si O O O Si O O O Si O O Si O Si O Si O O O Si O Si Si O Si Si O O O O Si O O O O O Si O O O O O Si Si Si Si O O O O O O O O Si O O Si Si Si O O Si O Si O O Hf O Hf Hf Hf Hf O Hf O Hf Hf O O Hf O Hf O Hf O Hf O O Hf O O O Hf O Hf O O O O O O O O O O Hf O O O O O O O O O O O Hf Hf Hf O Hf O O Hf O O O O Hf O Hf O Hf O O O O O Ge O O Ge O O O Ge Tl Tl O O O Tl Ge Tl", "tags": "010100001001101001000101011101000010001111011110110101011011111010010011112211221221121212112222111112212221122121222111122212211112121112222121111111111111111111", "positions_angstrom": [[2.121, 7.28, 5.175], [6.832, 9.766, 9.373], [10.264, 1.556, 7.91], [2.651, 2.745, 12.21], [2.691, 8.242, 7.664], [8.355, 8.876, 6.729], [4.831, 10.38, 6.058], [0.05, 10.174, 5.949], [7.484, 0.719, 8.848], [6.27, 8.581, 8.297], [0.687, 0.964, 6.686], [3.426, 9.045, 10.962], [1.48, 2.703, 9.818], [10.127, 7.461, 5.546], [0.778, 7.441, 11.194], [0.096, 8.623, 7.961], [5.405, 4.219, 6.324], [4.807, 5.311, 10.088], [1.073, 3.748, 7.514], [0.381, 2.865, 8.669], [3.674, 9.359, 5.48], [8.194, 2.904, 12.342], [3.021, 3.514, 5.651], [10.069, 6.639, 11.879], [0.8, 4.905, 5.191], [6.14, 4.836, 12.756], [4.633, 4.884, 13.386], [2.732, 1.466, 13.18], [0.868, 6.426, 5.758], [6.037, 5.007, 11.13], [1.425, 3.586, 5.939], [3.498, 0.993, 8.281], [4.831, 1.484, 5.584], [4.603, 10.494, 7.651], [9.678, 0.677, 10.275], [6.742, 6.724, 6.567], [9.913, 8.779, 6.499], [4.023, 2.496, 7.883], [3.445, 0.866, 9.864], [3.656, 4.171, 10.215], [8.076, 9.051, 10.171], [6.82, 3.386, 13.072], [6.857, 8.356, 6.811], [4.146, 6.678, 10.609], [2.029, 7.348, 12.214], [9.346, 3.106, 9.307], [7.012, 5.944, 13.581], [1.055, 6.288, 7.377], [3.539, 7.646, 11.726], [7.009, 6.569, 15.118], [1.317, 7.613, 8.267], [9.375, 9.715, 10.88], [0.813, 2.128, 5.536], [0.256, 8.926, 10.85], [2.126, 0.716, 7.428], [3.938, 0.566, 12.454], [1.261, 0.696, 13.084], [6.137, 9.443, 5.815], [7.674, 2.126, 11.019], [1.382, 7.035, 9.745], [4.172, 10.447, 10.97], [9.054, 4.191, 11.949], [4.433, 7.653, 13.087], [5.452, 5.758, 6.938], [8.541, 1.704, 9.709], [3.242, 7.932, 6.146], [4.287, 6.706, 6.331], [5.712, 10.156, 10.509], [4.372, 2.923, 6.34], [5.309, 5.519, 8.544], [2.303, 3.606, 10.91], [9.06, 9.912, 12.462], [4.281, 0.37, 20.004], [8.337, 6.086, 18.178], [2.504, 3.805, 21.566], [4.255, 5.22, 22.052], [4.437, 5.535, 18.232], [8.617, 2.806, 19.853], [4.254, 10.467, 22.066], [6.009, 6.332, 21.772], [6.067, 7.942, 19.686], [9.503, 3.802, 21.57], [0.754, 5.217, 22.052], [2.149, 7.222, 19.678], [0.67, 10.697, 19.991], [2.504, 1.08, 21.77], [9.322, 9.121, 19.354], [4.253, 9.093, 23.537], [0.887, 5.77, 15.687], [7.75, 3.844, 23.525], [5.956, 0.782, 18.95], [4.464, 3.998, 16.92], [9.505, 2.551, 23.154], [2.504, 9.054, 21.582], [4.251, 3.848, 23.523], [0.756, 10.465, 22.066], [9.086, 1.982, 13.337], [8.032, 7.553, 19.844], [0.959, 5.494, 20.015], [1.153, 4.266, 18.481], [7.539, 8.104, 15.063], [7.756, 5.217, 22.055], [0.754, 6.652, 23.583], [7.165, 2.352, 18.574], [4.255, 1.408, 23.582], [6.002, 3.807, 21.568], [6.002, 9.055, 21.582], [7.884, 10.671, 19.944], [6.122, 9.398, 18.353], [0.755, 1.407, 23.584], [0.757, 3.846, 23.523], [0.446, 4.593, 14.085], [2.505, 7.798, 23.161], [2.51, 2.694, 18.683], [7.76, 6.651, 23.586], [9.504, 1.074, 21.774], [6.007, 1.08, 21.772], [8.114, 4.72, 19.713], [8.775, 7.954, 17.587], [9.725, 10.357, 14.959], [0.423, 8.034, 19.357], [9.506, 6.33, 21.768], [9.503, 9.051, 21.581], [4.254, 6.653, 23.581], [3.184, 2.47, 16.632], [7.753, 10.465, 22.068], [6.005, 2.555, 23.153], [1.291, 4.765, 11.36], [2.417, 0.784, 19.334], [4.165, 7.464, 19.474], [1.914, 0.758, 17.159], [2.505, 2.556, 23.151], [2.514, 9.258, 18.541], [2.503, 6.332, 21.767], [2.666, 6.317, 14.996], [2.432, 6.049, 17.982], [9.469, 8.524, 15.812], [7.755, 1.406, 23.587], [9.506, 7.798, 23.161], [0.755, 9.093, 23.537], [6.006, 7.8, 23.163], [9.978, 6.899, 14.9], [7.75, 9.092, 23.539], [6.265, 6.396, 18.348], [10.02, 10.063, 17.587], [7.694, 5.631, 16.24], [-0.033, 5.037, 12.502], [5.388, 6.63, 15.522], [1.637, 3.85, 16.474], [10.054, 0.52, 13.421], [4.738, 1.238, 17.414], [10.188, 2.893, 18.806], [3.154, 1.808, 14.686], [1.224, 9.612, 17.377], [4.371, 9.31, 16.487], [9.902, 2.112, 16.364], [4.21, 4.896, 19.956], [10.212, 5.393, 17.435], [1.053, 8.342, 16.22], [6.562, 9.871, 13.597], [4.184, 6.336, 14.285], [6.605, 3.04, 16.084]]}, "run_times": ["melt and quench of 2 cells with the learned potential PET-MAD, 64 runs (162 atoms): 2,270 to 5,699 s each on 4 vCPUs (AMD EPYC, Intel Xeon).", "r²SCAN relaxation, 128 runs (162 atoms): 89 to 699 s each on 16 vCPUs (AMD EPYC, Intel Xeon).", "HSE06 single point, 4 runs (162 atoms): 408 to 1,136 s each on 16 vCPUs (AMD EPYC, Intel Xeon)."]}